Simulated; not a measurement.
{"formula": "Fe2VTe4", "space_group": "C2/m", "property": "band gap", "method": {"name": "HSE06, without phonons or spin–orbit coupling", "program": "dft", "known_error": "In our tests HSE06 left no gap in two magnets that are measured to have one of about 1 eV or more."}, "notes": ["The calculation keeps the crystal's symmetry, so it could miss a gap that needs orbitals or charges to order, or atoms to pair.", "The remaining notes are on the crystal's structure and ground state.", "r²SCAN can give a metal moments that are too large, or that the real one lacks, and can choose the wrong order."], "caution": "The crystal's structure or ground state is in some doubt; see the notes after the results.", "structure": {"cell": {"a": 16.49, "b": 3.707, "c": 7.823, "beta": 130.48}, "sites": [["Fe", "4i", 0.2278, 0, 0.3306], ["V", "2a", 0, 0, 0], ["Te", "4i", 0.1194, 0, 0.47], ["Te", "4i", 0.3755, 0, 0.0069]], "relaxed_in": "r²SCAN", "starting_structure": "a guess, made by putting other elements into a known structure and scaling its cell"}, "values": {"band_gap_eV": 0.0}, "ground_state": {"method": "r²SCAN", "program": "dft", "energy_above_hull_meV_per_atom": 70, "band_gap_eV": 0.0, "band_gap_with_spin_orbit_eV": 0.0, "magnetic_order": "antiferromagnetic"}, "notes_on_the_results": {"notes": ["The remaining notes are on the crystal's structure and ground state.", "The crystal's relaxation moved far from the starting structure.", "In its magnetic order, a distortion strains the crystal by up to 0.2% and shifts atoms by up to 0.09 Å, which is averaged out in the structure that is given."]}, "run_times": {"this_property": ["HSE06 single point with band energies, 2 runs (14 atoms, 48 k-points, bands at 7 k-points, spin-polarised): 87 s to 4.3 min each on 32 vCPUs (AMD EPYC).", "PBEsol+U single point, 2 runs (14 atoms, 8 k-points, spin-polarised): 14 to 16 s each on 4 vCPUs (AMD EPYC).", "PBEsol+U search for the lowest filling of the orbitals (14 atoms, 8 k-points, spin-polarised, light settings): 4.0 min on 4 vCPUs (AMD EPYC).", "Together these used 3.4 vCPU-hours."]}}